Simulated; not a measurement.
{"formula": "HgBiSb", "space_group": "C2/m", "property": "relaxed structure and formation energy", "method": {"name": "r²SCAN+rVV10", "program": "dft", "known_error": "On compounds with a large volume per atom in our tests, it missed measured formation enthalpies by 0.06 eV per atom and volumes by 1.7% on average. Its competing phases and elements may have used one too. Put on one zero, their energies agreed within 0.13 meV per atom in nine of ten, but about one magnetic run in fifty ended in another state."}, "notes": ["The values with spin–orbit coupling rest on a further run, with no atom moved. All the others leave it out. In our tests on four compounds of Pb, formation energies lay 0.12 eV per atom below measured enthalpies on average without the coupling, and 0.03 below with it.", "The hull is built from a list of measured and predicted phases of these elements, in the same method. Most of those were relaxed by a learned potential and then loosely by DFT, which in a few left the potential's cell as it was.", "Without spin–orbit coupling, which lowers free atoms of Tl, Pb, Bi and Po, the cohesive energy is too high.", "Our list of phases has no other structure of this formula, so none was compared."], "structure": {"cell": {"a": 6.333, "b": 6.272, "c": 9.143, "beta": 91.08}, "sites": [["Hg", "4i", 0.2505, 0, 0.0137], ["Bi", "4i", 0.2221, 0, 0.6798], ["Sb", "4i", 0.2519, 0, 0.3338]], "relaxed_in": "r²SCAN+rVV10", "before_relaxation": {"source": "a calculated one from the Alexandria database", "space_group": "C2/m", "cell": {"a": 6.376, "b": 6.366, "c": 9.376, "beta": 91.8}, "sites": [["Hg", "4i", 0.2504, 0, 0.0131], ["Bi", "4i", 0.2588, 0, 0.6726], ["Sb", "4i", 0.2411, 0, 0.3369]]}}, "values": {"formation_energy_eV_per_atom": 0.051, "energy_above_hull_meV_per_atom": null, "cohesive_energy_eV_per_atom": 1.98, "band_gap_eV": 0.0, "states_at_fermi_level_per_eV_per_atom": null, "unenhanced_sommerfeld_coefficient_mJ_per_K2_per_mol_of_atoms": null, "density_g_per_cm3": 9.72, "volume_Å3_per_atom": 30.26, "magnetic_order": "none", "formation_energy_with_spin_orbit_eV_per_atom": 0.072, "band_gap_with_spin_orbit_eV": 0.0, "states_at_fermi_level_with_spin_orbit_per_eV_per_atom": null, "dimensions_of_bonding": 3, "is_polar": false, "nearest_neighbours_Å": {"Hg–Sb": 2.93, "Bi–Sb": 3.0}, "neighbours": {"Hg": "1 Sb at 2.93 Å, 1 Bi at 3.06 Å and 4 Hg (2 at 3.15, 1 at 3.17 and 1 at 3.18 Å)", "Bi": "5 Sb at 3.00 to 3.34 Å and 1 Hg at 3.06 Å", "Sb": "1 Hg at 2.93 Å and 5 Bi at 3.00 to 3.34 Å"}, "lowest_mixture_of_other_formulas": null, "energy_above_that_mixture_meV_per_atom": null}, "notes_on_the_results": {"notes": ["DFT reaches this structure both by itself and after a learned potential has taken the relaxation's first steps. No distortion of lower symmetry was looked for, except any that an order of spins or orbitals brings, so the crystal may be unstable against one.", "The formation energy is relative to solid Hg, rhombohedral Bi and rhombohedral Sb.", "No lower state came from starting with parallel spins.", "Its electrons could fill whole bands, but these overlap the next by at least 0.71 eV.", "No value is given for the states at the Fermi level or the Sommerfeld coefficient, since the k-mesh may be too coarse for them."]}, "run_times": {"relaxation_and_ground_state": ["The learned potential PET-MAD, first guess at the structure, which DFT may not use (6 atoms): 14 s on 4 vCPUs (Intel Xeon).", "r²SCAN+rVV10 single point, 6 runs (6 atoms): from 6 s (192 k-points, light settings) to 42 s (50 k-points, spin-polarised) on 4 vCPUs, summing to 1.8 min.", "r²SCAN+rVV10 relaxation, 4 runs (6 atoms): from 35 s (216 k-points, 9 steps) to 3.4 min (512 k-points, 9 steps) on 4 vCPUs, summing to 6.9 min.", "r²SCAN+rVV10 single point with band energies (6 atoms, 300 k-points, bands at 320 k-points): 35 s on 4 vCPUs (Intel Xeon 6975P-C).", "r²SCAN+rVV10 single point with density of states (6 atoms, 128 k-points, 1,024-point k-mesh for the density of states): 23 s on 4 vCPUs (Intel Xeon 6975P-C).", "r²SCAN+rVV10+SOC single point with density of states (6 atoms, 128 k-points, 1,024-point k-mesh for the density of states): 21 s on 16 vCPUs (AMD EPYC).", "Together these used 45 vCPU-minutes."]}}